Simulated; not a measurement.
{"material": "amorphous SiO₂/largely crystalline HfO₂ with an oxide layer of 75% Ge and 25% Zr", "family": "dipole layers between amorphous silica and largely crystalline hafnia", "design": {"dopant": "Zr", "codopant": "Ge", "share": 75}, "added_cations_1e14_per_cm2": {"Ge": 5.44, "Zr": 1.81}, "method": "Learned potentials made this structure. NEP89 quenched the two films, and PET-MAD relaxed them, and then, with every mass set to 25 u, melted the middle of the stack at 5000 K, held it at 3200 K for 4.5 ps, cooled it to 1400 K in 9 ps and then to 100 K, and relaxed it. r²SCAN at 500 eV (PAW, Γ point, dipole correction) then relaxed it for up to 12 steps, towards 0.12 eV/Å. Atoms tagged 0 stayed where the potentials put them, and those tagged 2 moved as one body. The undoped stacks' and crystalline oxides' values were calculated beforehand in the DFT code, with the same PAW files. A threshold shift is the vacuum step of a blank, which is the same stack with a layer of HfO₂, less this stack's.", "check_against_measurements": "This method missed its check: for six elements, differences between mean shifts were 0.32 V off, where 0.25 was allowed and predicting no change gives 0.44. That supports a large change's direction, and not its size. The other quantities are unchecked. No measured shift was compared for Ge. No measured shift was compared for Zr.", "limits": "There is no silicon channel, gate metal or fixed charge, and the layer was put at the interface by hand. The potentials have no explicit long-range electrostatics. PET-MAD's energies favour large dipoles more than r²SCAN's do, so it probably exaggerates differences between layers. The slab's free faces can set its gap. The melt's height is fixed by an assumed volume for each oxide, which the added thickness mostly repeats.", "note": "This is one small glass. Its step scatters from glass to glass by 0.6 to 1.2 V, depending on the layer, so only the mean of many is a prediction. A state's shares are as the DFT code divides it among the atoms, and another division would give other shares.", "zero_of_the_shifts": "The blank only adds HfO₂ to HfO₂, which should shift nothing, yet its vacuum step lies 0.26 ± 0.05 V from that of the stack with no layer, for an unknown cause. So the zero of these shifts is unsure by about that much, and those from the blank were mostly more negative than the measured ones. This layer's mean shift is negative from the blank and positive from the stack with no layer, so the calculation doesn't show which way it moves a threshold.", "threshold_shift_of_all_cells_V": {"mean": -0.076, "standard_error": 0.07, "cells": 124, "mean_from_the_stack_with_no_layer": 0.179}, "r2SCAN": {"vacuum_step_hafnia_less_silica_eV": -0.639, "slab_gap_eV": 3.412, "highest_filled_state_shares": {"Si": 0.0, "O": 0.94, "Hf": 0.06, "Ge": 0.0, "Zr": 0.0}, "lowest_empty_state_shares": {"Si": 0.0, "O": 0.46, "Hf": 0.54, "Ge": 0.0, "Zr": 0.0}, "threshold_shift_V": -0.522, "largest_force_left_eV_per_angstrom": 0.088, "dopants": {"Ge": {"effective_coordination_number": 4.25, "oxygen_bond_angstrom": 1.768, "share_of_its_oxygens_on_Si": 0.26, "share_of_its_oxygens_on_Hf": 0.65}, "Zr": {"effective_coordination_number": 4.94, "oxygen_bond_angstrom": 2.048, "share_of_its_oxygens_on_Si": 0.0, "share_of_its_oxygens_on_Hf": 0.89}}, "Si_O_Si_bridges": 44, "oxygens_on_one_Si": 8, "O_O_bonds": 0}, "structure_from_the_learned_potentials": {"cell_angstrom": [10.5, 10.5, 30.0], "elements": "Si Si O O Si O Si O Si Si O O O O O O Si O O Si O O Si O O O O O Si O O O O Si O O Si Si O O Si O Si Si O O Si Si O O O O O O Si O O O O O O O Si O O Si O Si Si O O Si O O O O O O Hf O Hf O O O Hf O O O O O O O Hf O O Hf O O O Hf O Hf Hf Hf Hf O Hf O Hf Hf O Hf O O O O O Hf O O Hf Hf O O Hf Hf O O O O O O O O O Hf Hf O O O Hf O Hf Hf O O O O O O O Ge O O O O Ge Ge O O Zr Zr Ge Ge Ge O O O", "tags": "010100001110000111011110010011111110011000011100010101100011100111101110222111122111211111221222111121221221211221212112212121111211122211211112111111111111111111111111", "positions_angstrom": [[4.026, 0.804, 6.401], [10.147, 4.271, 11.619], [7.85, 9.579, 5.555], [7.914, 5.962, 10.176], [6.425, 9.243, 6.312], [7.815, 1.216, 8.768], [9.622, 6.257, 6.23], [5.628, 2.714, 9.048], [5.627, 9.091, 10.868], [3.609, 4.182, 11.754], [1.823, 7.773, 11.36], [0.784, 2.546, 5.71], [5.471, 4.987, 5.761], [0.204, 5.222, 5.53], [9.85, 6.064, 7.849], [6.193, 7.886, 9.893], [6.472, 1.472, 9.772], [1.907, 9.48, 9.309], [6.724, 6.075, 7.822], [6.563, 6.388, 9.401], [0.277, 4.565, 10.16], [3.507, 3.754, 10.222], [3.193, 7.373, 12.069], [9.876, 7.841, 5.883], [8.093, 5.905, 5.72], [5.649, 0.039, 10.023], [2.8, 4.302, 5.649], [1.184, 4.244, 7.722], [8.053, 6.237, 11.782], [9.137, 3.059, 11.289], [1.49, 6.612, 9.025], [2.059, 1.55, 10.003], [0.195, 0.13, 14.721], [4.756, 4.045, 9.273], [5.466, 5.322, 9.93], [3.598, 0.368, 7.934], [8.024, 10.09, 8.678], [1.309, 8.039, 9.833], [0.63, 3.876, 12.819], [4.524, 2.376, 6.245], [1.084, 0.961, 6.013], [5.212, 10.276, 5.928], [9.383, 9.387, 6.124], [9.251, 8.794, 11.14], [4.269, 8.357, 11.384], [7.561, 3.375, 13.447], [1.238, 4.073, 6.111], [2.177, 0.593, 8.723], [4.113, 4.438, 7.902], [6.867, 1.885, 11.316], [6.049, 7.687, 5.914], [1.007, 1.119, 12.41], [2.629, 0.649, 5.532], [8.281, 9.71, 10.218], [10.283, 0.382, 13.142], [6.734, 9.429, 7.915], [9.28, 9.691, 7.73], [1.032, 0.646, 7.601], [9.416, 5.545, 12.223], [3.388, 5.745, 11.888], [2.718, 4.709, 14.508], [10.432, 10.447, 5.431], [4.257, 4.004, 6.344], [10.083, 9.562, 12.268], [8.141, 0.675, 16.551], [2.343, 1.473, 11.611], [10.204, 8.12, 10.048], [0.467, 5.274, 8.742], [8.085, 2.372, 12.293], [8.333, 7.795, 11.982], [3.671, 0.645, 11.964], [6.55, 6.152, 6.228], [5.445, 9.912, 23.757], [7.911, 8.493, 22.414], [2.896, 10.036, 23.87], [8.16, 9.149, 14.68], [6.781, 5.794, 12.626], [0.03, 1.474, 21.738], [4.476, 8.85, 16.458], [10.419, 10.064, 23.913], [9.747, 1.489, 23.56], [2.786, 2.902, 12.366], [0.229, 8.327, 21.932], [5.343, 5.697, 14.678], [9.514, 4.827, 23.427], [0.088, 8.039, 16.308], [2.69, 9.77, 16.428], [3.143, 8.24, 18.453], [6.593, 6.837, 20.318], [0.18, 4.864, 21.726], [3.007, 6.693, 23.798], [7.935, 4.641, 22.243], [2.324, 10.078, 18.497], [0.511, 3.152, 23.706], [8.38, 6.519, 23.888], [6.667, 10.097, 22.187], [6.162, 0.699, 14.128], [8.476, 1.183, 19.255], [5.397, 5.145, 21.782], [1.736, 1.119, 15.905], [5.475, 1.437, 21.951], [3.426, 2.798, 19.032], [4.15, 8.375, 23.308], [1.84, 3.148, 22.181], [4.85, 8.482, 19.766], [2.663, 8.402, 21.894], [1.552, 10.099, 22.264], [0.714, 5.669, 17.694], [4.202, 1.189, 23.561], [7.033, 10.427, 18.277], [0.888, 2.86, 15.495], [9.572, 8.168, 23.465], [0.32, 6.579, 23.769], [5.267, 8.445, 21.712], [2.741, 4.94, 21.953], [9.731, 3.408, 19.079], [5.728, 1.879, 24.568], [10.413, 1.441, 19.525], [4.004, 10.333, 19.497], [8.598, 3.099, 24.269], [6.876, 6.467, 22.37], [0.013, 5.205, 19.678], [7.986, 1.009, 22.839], [5.603, 10.483, 16.725], [4.27, 5.076, 23.462], [4.564, 1.769, 13.41], [5.345, 8.572, 14.731], [8.423, 8.931, 17.892], [1.627, 6.343, 20.013], [3.426, 3.153, 23.631], [1.154, 10.362, 20.123], [3.198, 4.35, 17.962], [5.441, 3.118, 14.802], [5.499, 6.905, 23.744], [2.68, 1.284, 22.039], [1.634, 6.603, 22.199], [9.408, 9.664, 16.166], [5.876, 8.244, 18.002], [5.958, 4.432, 24.248], [1.682, 2.916, 20.048], [7.706, 7.079, 18.514], [6.227, 1.931, 18.038], [2.678, 6.233, 18.215], [6.788, 2.946, 23.329], [3.116, 7.453, 13.689], [8.526, 6.168, 16.956], [0.384, 0.459, 17.627], [4.284, 6.358, 19.508], [9.179, 6.552, 19.713], [6.437, 9.434, 12.222], [2.754, 1.49, 17.693], [6.145, 4.48, 13.671], [3.5, 6.861, 16.345], [5.027, 3.506, 19.919], [6.818, 5.012, 18.725], [6.572, 9.777, 20.109], [3.674, 6.152, 14.748], [5.516, 5.199, 19.973], [7.81, 3.315, 16.499], [10.482, 5.559, 14.93], [7.748, 3.216, 18.377], [6.542, 1.825, 15.953], [6.617, 9.462, 13.949], [1.021, 4.243, 14.483], [10.165, 6.372, 16.427], [3.273, 1.325, 14.721], [8.885, 1.203, 13.086], [5.033, 3.721, 12.424]]}, "structure_after_r2SCAN": {"cell_angstrom": [10.5, 10.5, 30.0], "elements": "Si Si O O Si O Si O Si Si O O O O O O Si O O Si O O Si O O O O O Si O O O O Si O O Si Si O O Si O Si Si O O Si Si O O O O O O Si O O O O O O O Si O O Si O Si Si O O Si O O O O O O Hf O Hf O O O Hf O O O O O O O Hf O O Hf O O O Hf O Hf Hf Hf Hf O Hf O Hf Hf O Hf O O O O O Hf O O Hf Hf O O Hf Hf O O O O O O O O O Hf Hf O O O Hf O Hf Hf O O O O O O O Ge O O O O Ge Ge O O Zr Zr Ge Ge Ge O O O", "tags": "010100001110000111011110010011111110011000011100010101100011100111101110222111122111211111221222111121221221211221212112212121111211122211211112111111111111111111111111", "positions_angstrom": [[4.026, 0.804, 6.401], [10.132, 4.365, 11.644], [7.85, 9.579, 5.555], [7.919, 6.03, 10.177], [6.425, 9.243, 6.312], [7.815, 1.216, 8.768], [9.622, 6.257, 6.23], [5.628, 2.714, 9.048], [5.608, 9.125, 10.89], [3.547, 4.267, 11.72], [1.774, 7.837, 11.366], [0.784, 2.546, 5.71], [5.471, 4.987, 5.761], [0.204, 5.222, 5.53], [9.85, 6.064, 7.849], [6.171, 7.91, 9.913], [6.477, 1.486, 9.776], [1.889, 9.491, 9.302], [6.724, 6.075, 7.822], [6.56, 6.418, 9.401], [0.28, 4.579, 10.172], [3.495, 3.814, 10.196], [3.146, 7.451, 12.07], [9.876, 7.841, 5.883], [8.093, 5.905, 5.72], [5.64, 0.067, 10.039], [2.8, 4.302, 5.649], [1.184, 4.244, 7.722], [8.043, 6.312, 11.783], [9.074, 3.19, 11.355], [1.466, 6.631, 9.037], [2.058, 1.568, 9.988], [0.104, 0.318, 14.734], [4.769, 4.054, 9.271], [5.488, 5.326, 9.927], [3.598, 0.368, 7.934], [8.024, 10.09, 8.678], [1.273, 8.062, 9.834], [0.598, 4.013, 12.873], [4.524, 2.376, 6.245], [1.084, 0.961, 6.013], [5.212, 10.276, 5.928], [9.383, 9.387, 6.124], [9.234, 8.846, 11.173], [4.228, 8.409, 11.362], [7.441, 3.412, 13.495], [1.238, 4.073, 6.111], [2.177, 0.593, 8.723], [4.113, 4.438, 7.902], [6.846, 1.955, 11.3], [6.049, 7.687, 5.914], [0.904, 1.231, 12.364], [2.629, 0.649, 5.532], [8.268, 9.744, 10.229], [10.213, 0.476, 13.142], [6.734, 9.429, 7.915], [9.28, 9.691, 7.73], [1.032, 0.646, 7.601], [9.436, 5.675, 12.21], [3.322, 5.823, 11.878], [2.618, 4.905, 14.58], [10.432, 10.447, 5.431], [4.257, 4.004, 6.344], [10.054, 9.619, 12.313], [7.992, 0.897, 16.574], [2.277, 1.536, 11.606], [10.173, 8.158, 10.075], [0.467, 5.274, 8.742], [8.012, 2.461, 12.319], [8.284, 7.87, 12.005], [3.578, 0.708, 12.045], [6.55, 6.152, 6.228], [5.189, 10.292, 23.782], [7.654, 8.873, 22.439], [2.639, 10.415, 23.895], [8.048, 9.34, 14.745], [6.777, 5.824, 12.609], [-0.228, 1.848, 21.748], [4.308, 9.105, 16.499], [10.162, 10.443, 23.938], [9.49, 1.869, 23.585], [2.699, 2.996, 12.309], [-0.035, 8.698, 21.955], [5.274, 5.873, 14.631], [9.258, 5.206, 23.452], [-0.045, 8.266, 16.385], [2.545, 10.065, 16.458], [2.962, 8.53, 18.434], [6.391, 7.16, 20.326], [-0.065, 5.229, 21.754], [2.75, 7.073, 23.823], [7.679, 5.021, 22.268], [2.099, 10.351, 18.525], [0.254, 3.532, 23.732], [8.123, 6.898, 23.913], [6.41, 10.477, 22.212], [6.027, 0.849, 14.143], [8.285, 1.446, 19.283], [5.159, 5.484, 21.807], [1.567, 1.382, 15.928], [5.218, 1.816, 21.976], [3.206, 3.112, 19.063], [3.894, 8.755, 23.333], [1.584, 3.528, 22.206], [4.645, 8.788, 19.798], [2.406, 8.782, 21.919], [1.295, 10.478, 22.289], [0.542, 5.881, 17.708], [3.946, 1.569, 23.586], [6.862, 10.672, 18.302], [0.71, 3.121, 15.548], [9.316, 8.548, 23.49], [0.063, 6.958, 23.794], [5.037, 8.772, 21.747], [2.484, 5.32, 21.978], [9.473, 3.703, 19.126], [5.471, 2.259, 24.594], [10.189, 1.767, 19.559], [3.756, 10.615, 19.552], [8.341, 3.478, 24.294], [6.62, 6.847, 22.396], [-0.165, 5.479, 19.695], [7.729, 1.388, 22.864], [5.432, 10.741, 16.747], [4.013, 5.456, 23.487], [4.431, 1.919, 13.448], [5.227, 8.759, 14.806], [8.258, 9.181, 17.93], [1.411, 6.681, 20.014], [3.17, 3.533, 23.656], [0.936, 10.711, 20.153], [3.042, 4.65, 17.977], [5.302, 3.298, 14.823], [5.242, 7.285, 23.77], [2.424, 1.664, 22.064], [1.377, 6.982, 22.225], [9.297, 9.908, 16.236], [5.7, 8.541, 18.045], [5.702, 4.811, 24.274], [1.453, 3.332, 20.064], [7.522, 7.332, 18.506], [6.047, 2.174, 18.048], [2.486, 6.529, 18.236], [6.531, 3.326, 23.354], [3.062, 7.579, 13.679], [8.359, 6.414, 16.953], [0.178, 0.675, 17.612], [4.065, 6.666, 19.545], [8.984, 6.808, 19.699], [6.373, 9.484, 12.267], [2.497, 1.788, 17.761], [6.054, 4.59, 13.677], [3.407, 7.087, 16.365], [4.832, 3.821, 19.929], [6.574, 5.331, 18.707], [6.328, 10.122, 20.141], [3.612, 6.327, 14.793], [5.31, 5.52, 20.001], [7.647, 3.556, 16.553], [10.373, 5.822, 14.93], [7.492, 3.512, 18.426], [6.423, 2.037, 15.976], [6.507, 9.615, 13.999], [0.912, 4.487, 14.527], [10.004, 6.601, 16.439], [3.106, 1.601, 14.756], [8.802, 1.264, 13.065], [4.954, 3.821, 12.426]]}, "run_times": ["melt and quench of 2 cells with the learned potential PET-MAD, 64 runs (168 atoms): 2,061 to 5,232 s each on 4 vCPUs (AMD EPYC, Intel Xeon).", "r²SCAN relaxation, 128 runs (168 atoms): 105 to 713 s each on 16 vCPUs (AMD EPYC, Intel Xeon).", "HSE06 single point, 3 runs (168 atoms): 410 to 518 s each on 16 vCPUs (AMD EPYC)."]}